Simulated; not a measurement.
{"formula": "Li2UMo2O10", "space_group": "P-1", "property": "lattice thermal conductivity", "of": {"temperature_K": 300}, "method": {"name": "the phonons' Boltzmann equation with three-phonon, four-phonon and isotope scattering, and wave-like tunnelling between branches, on forces from r²SCAN", "program": "The DFT code, phono3py 4.13 and FourPhonon 1.3, with our own scripts for the force constants", "known_error": "In our tests near 300 K, some in PBEsol, crystals that were too anharmonic for this method or had imaginary modes came out at 0.3 to 4 times the measured value."}, "notes": ["An element's sites are numbered in the order in which the structure lists them.", "Wavevectors q are in the reciprocal axes of the conventional cell.", "The vibrations are calculated without spin–orbit coupling, which can shift them with such heavy atoms.", "The remaining notes are on the crystal's structure and ground state.", "Where empty 5f levels set the gap, that in r²SCAN can be far narrower than a hybrid functional's, and we haven't tested it against measurement.", "With spin–orbit coupling a gap in r²SCAN is usually too narrow, so it needn't be nearer the real one than the gap without."], "caution": "Some of these results are doubtful; see the notes after them.", "structure": {"cell": {"a": 5.391, "b": 5.814, "c": 8.241, "alpha": 108.1, "beta": 100.44, "gamma": 104.6}, "sites": [["Li", "2i", 0.4768, 0.2148, 0.4263], ["U", "1a", 0, 0, 0], ["Mo", "2i", 0.0813, 0.3459, 0.6949], ["O", "2i", 0.0235, 0.6256, 0.8243], ["O", "2i", 0.2085, 0.2072, 0.8439], ["O", "2i", 0.2215, 0.8724, 0.4555], ["O", "2i", 0.3043, 0.4316, 0.5777], ["O", "2i", 0.31, 0.061, 0.1593]], "relaxed_in": "r²SCAN", "starting_structure": "a measured one from the Crystallography Open Database"}, "values": {"conductivity_W_per_m_K": null}, "ground_state": {"method": "r²SCAN", "program": "dft", "energy_above_hull_meV_per_atom": 0, "magnetic_order": "none"}, "notes_on_the_results": {"notes": ["The conductivity isn't settled, since the calculation gives its phonons a mean width of 8.3% of their frequencies, which is too wide for the method, whose limit is 8%. That width may be the method's error, since the crystal has stiff bonds, with phonons up to 965 cm⁻¹, and where such bonds swing, as in a molecular ion, this method can overstate four-phonon scattering. Without four-phonon scattering, whose calculated rates are unsure once they are so high, the mean width would be 5.2%. The fitted force constants give no imaginary phonon.", "The solution itself came to 1.07 W/(m K), as a mean over directions. That and the figures below may be far off, and count as no values. In our tests, crystals that were too anharmonic mostly came out at 0.4 to 0.9 times their measured conductivities, but CuI at 4 times. The force constants were fitted to the forces in 142 randomly displaced supercells, with Born charges found by perturbation theory with r²SCAN.", "By direction, the solution came to 0.81 W/(m K) along a, 1.24 along b and 1.16 along c, and its principal values are 0.77, 1.16 and 1.29. The lowest lies 14° from the normal to b and c.", "The heat capacity is 2.06 MJ/(m³ K). In displacements as large as classical thermal motion's, the cubic forces are 16% of the harmonic ones. The strongest bonds set that figure, which says little of a loosely held atom. Over all the modes, most of which carry little heat, the phonons' widths are on average 8.3% of their frequencies, and would be 5.2% without four-phonon scattering. Four-phonon collisions make 33% of the scattering of those that carry the heat.", "Half of the heat is carried by phonons below 38 cm⁻¹, and nine tenths below 435, in a spectrum that reaches 965 and whose widest gap runs from 453 to 717. Half is carried by free paths of over 5.6 nm, in modes that hold 1.5% of the heat capacity. Half is carried by phonons that are faster than 1.9 km/s, and half by those that live longer than 3.1 ps. These medians follow whichever modes still carry the heat, so more scattering can raise them.", "By frequency, in steps of 100 cm⁻¹ from zero, the shares of the heat are 75, 8, 3, 3, 1, 0, 0, 2 and 6%, with 2% above 900. By branch, counted from the lowest at each wavevector, the first 6 carry 23, 24, 19, 4, 3 and 2%, and the other 39 together 25%.", "These are the 8 modes with the largest shares of the heat on this mesh of 567 wavevectors, each with its number of equivalent wavevectors, its frequency, speed and lifetime, and their joint share: branch 3 at q = (0, 0, 1/7), ×2, 23 cm⁻¹, 3.8 km/s, 14 ps, 2.9%; branch 2 at q = (0, 0, 1/7), ×2, 14 cm⁻¹, 2.4 km/s, 30 ps, 2.5%; branch 1 at q = (1/9, −1/9, 0), ×2, 13 cm⁻¹, 2.5 km/s, 18 ps, 1.9%; branch 2 at q = (1/9, 0, 0), ×2, 12 cm⁻¹, 1.9 km/s, 27 ps, 1.6%; branch 2 at q = (1/9, −1/9, 0), ×2, 16 cm⁻¹, 1.9 km/s, 20 ps, 1.2%; branch 1 at q = (1/9, 0, −1/7), ×2, 13 cm⁻¹, 1.9 km/s, 21 ps, 1.2%; branch 1 at q = (0, 1/9, −1/7), ×2, 12 cm⁻¹, 2.0 km/s, 19 ps, 1.2%; branch 1 at q = (0, 1/9, 0), ×2, 12 cm⁻¹, 1.9 km/s, 21 ps, 1.2%. The modes nearest Γ also stand for the longer waves that the mesh misses, so their shares, and those of the lowest frequencies, depend on the mesh. The four-phonon rates are sampled at random, so the lifetime and share of a mode that is scattered mostly that way can be far off.", "It would be 40% higher without four-phonon scattering, the same with one isotope of each element, and 1% lower by relaxation times, which treat every collision as resisting the flow. Tunnelling between modes gives 33% of it, or 0.36 W/(m K), which is left out of the shares of the heat above. Our own correction for the longest sound waves, which phono3py's mesh samples poorly, gives 8% of the conductivity. In grains of 100 nm, whose walls scatter every phonon, it is 0.99 W/(m K), or 93% as much. That includes 0.36 W/(m K) of tunnelling, which was calculated again with the walls' scattering added to the modes' widths. Of the heat in those grains, tunnelling aside, half is carried below 42 cm⁻¹ and nine tenths below 759, and the lowest three branches carry 62%. With tunnelling, the conductivity within such a grain is 0.76 W/(m K) along a, 1.17 along b and 1.04 along c. Tunnelling isn't calculated again for the mean values without four-phonon scattering and with one isotope of each element, but is held at 0.36 W/(m K).", "By the fitted force constants, the lowest optical mode at Γ is 72 cm⁻¹, with 69% of its kinetic energy on O (36% on O1 and 15% on O2) and 31% on Mo; and the lowest mode of the waves that double the cell, at q = (1/2, 0, 1/2), is 27 cm⁻¹, with 57% of its kinetic energy on U, 24% on O and 17% on Mo. Under 40 cm⁻¹ the fit can be off by tens of cm⁻¹, and can hide a weak instability. A mode can be low because its atoms are heavy, so these shares needn't show which atom is held most loosely.", "At 300 K its phonons are strongly damped. Heat then also shifts their frequencies, which is left out, and can change the value by a third or more. The widths and the four-phonon share may be too high, and the conductivity too low, since the crystal has stiff bonds, with phonons up to 965 cm⁻¹, and where such bonds swing, as in a molecular ion, this method can overstate four-phonon scattering.", "A separate calculation of its harmonic spectrum, by frozen waves, found no imaginary mode at its own wavevectors."]}, "run_times": {"this_property": ["Drawing of randomly displaced supercells: 2 s on 4 vCPUs (AMD EPYC).", "r²SCAN single point, 100 runs: from 8 s (60 atoms, 2×2×2 k-mesh) to 24 s (75 atoms, 9 k-points) on 16 vCPUs (AMD EPYC), summing to 21 min.", "r²SCAN single point, 46 runs: from 21 s (45 atoms, 6 k-points) to 31 s (45 atoms, 2×2×2 k-mesh) on 4 vCPUs (AMD EPYC), summing to 20 min.", "r²SCAN DFPT permittivity and Born charges with their ground state (15 atoms, 75 k-points, 144-point k-mesh for the field's response in a reduced basis, 384-point k-mesh for the sum of the electric susceptibility): 2.9 min on 16 vCPUs (AMD EPYC).", "phono3py and FourPhonon, phonon Boltzmann transport with three-phonon scattering and randomly sampled four-phonon processes, after a fit of force constants to given forces (15 atoms, 567 three-phonon q-points): 10 min on 16 vCPUs (AMD EPYC).", "Together these used 11 vCPU-hours."]}}